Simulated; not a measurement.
{"formula": "Pd6SnSbTe", "space_group": "I4mm", "property": "Bader charges", "method": {"name": "r²SCAN, with Bader's analysis of the density", "program": "our DFT code", "known_error": "In our tests on over 100 crystals, our DFT code's and VASP's mean charges of an element differed by 0.01 e in the median, and by about 0.3 e at most, in perchlorates, where our DFT code's match a calculation with all the electrons."}, "notes": ["Sites are numbered by element in the order of the structure's list, and are given only where an element's atoms differ by 0.05 e or more.", "A Bader charge is not an oxidation state: in a salt it's usually smaller, and in an alloy it also counts how the atoms share the space.", "Our own script averages the atoms' charges, and gives any maximum of the density on a bond between two like atoms of a non-metal or metalloid to those atoms.", "Electrons between the atoms, as in an electride, count as an atom's unless the density has a maximum there.", "The values leave out spin–orbit coupling."], "structure": {"cell": {"a": 4.026, "c": 20.844}, "sites": [["Pd", "2a", 0, 0, 0], ["Pd", "2a", 0, 0, 0.3001], ["Pd", "4b", 0, 0.5, 0.0955], ["Pd", "4b", 0, 0.5, 0.4051], ["Sn", "2a", 0, 0, 0.499], ["Sb", "2a", 0, 0, 0.1765], ["Te", "2a", 0, 0, 0.8154]], "relaxed_in": "r²SCAN", "starting_structure": "a calculated one, made by putting other elements into a structure from the Materials Project or the Crystallography Open Database and relaxing it with the learned potential PET-OMat"}, "values": {"mean_charges_e": {"Pd": -0.26, "Sn": 0.85, "Sb": 0.51, "Te": 0.18}, "charges_of_unlike_sites_e": {"Pd1": -0.3, "Pd2": -0.17, "Pd3": -0.32, "Pd4": -0.21}, "mean_basin_volumes_Å3": {"Pd": 17.2, "Sn": 15.7, "Sb": 25.9, "Te": 24.5}}, "ground_state": {"method": "r²SCAN", "program": "our DFT code", "energy_above_hull_meV_per_atom": 32, "magnetic_order": "none"}, "run_times": {"this_property": ["Our DFT code, r²SCAN single point with Bader charges (9 atoms, 576 k-points): 71 s on 4 vCPUs (Intel Xeon)."]}}